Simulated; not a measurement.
{"film": "amorphous In–Ga oxide (In:Ga = 3:1)", "defect": "one added H", "method": "Plane-wave PAW DFT in VASP 6.6.1, with the potentials In_d, Ga_d_GW, Zn, O and H, at 450 eV, in a periodic amorphous cell of about 72 metal atoms, made self-consistent at the one k-point (¼, ¼, ¼). Each run begins with a rough one in PBEsol, which in a charged cell gives a BRMIX warning, as it starts from neutral atoms. Every run is a single point at a structure that r²SCAN relaxed in our DFT code, in a cell that a learned potential had quenched. A defect's structure is a minimum from a search about one site. It needn't be the lowest there, nor its charge the stable one. The cell has one defect for about 100 O, and a uniform background cancels any charge. Its O are matched to the perfect film's by the least movement, which also names any vacant site, and a distance from the defect is from the nearest of that site and its H. The O K edge is the absorption of X-rays by one O's 1s electron, in the dipole approximation, as the mean of three polarisations. The cell is made self-consistent, without spin, with a whole 1s electron or half of one taken from that O and from the cell, in the meta-GGA r²SCAN or LAK. With that density held, the empty levels are found at four special k-points. A line's energy is its level, plus the cost in total energy of the whole hole in the same functional, plus one constant for each method, which puts crystalline ZnO's highest peak at 537.6 eV, the median of seven published spectra, which span 1.1 eV. Lines are Gaussians, 1 eV wide at half height, and there are no vibrations or excitations of a second electron. Everything is for 528 to 548 eV. The edge is where the cross-section first reaches 0.25 Mb, the mean energy is weighted by it, and a peak is a maximum that stands out by 3% of the highest. An initial-state shift is the depth of r²SCAN's 1s level with no hole, less the mean in the perfect cell. For that, the levels of the half of the atoms that lie furthest from the defect are aligned with the perfect cell's. The O is the hydroxyl's, or at a vacancy the one within 4 Å whose level the vacancy changes most, up or down. It's compared with the O at the same site of the perfect film. A film's spectrum would be the mean over all its O. The initial-state shifts aren't corrected for the charged defect's periodic images or background. In, Ga and Zn count as bonded to O within 2.65, 2.35 and 2.5 Å, and to H within 2.45, 2.2 and 2.25, and H to O within 1.3.", "film's_making": "The film is modelled by 8 cubic, periodic and stoichiometric cells of 180 atoms, with no surface and no hydrogen of their own. A learned potential cooled each from a melt, at 10 K/ps from 1,900 to 700 K, at no pressure. r²SCAN relaxed the cells to zero pressure, though a cube keeps a shear stress of about 1 GPa, and aged them: it put a vacancy (neutral, and +2) or a proton at each O, or a hydride beside each metal atom, relaxed, undid that and relaxed again, and kept any form that was over 0.04 eV lower with no O–O or metal–metal bond. A wider search can still find lower ones. A sputtered or ALD film isn't made so, and its structure may differ.", "known_errors": "At three sites in r²SCAN with a whole hole, a 3×3×3 mesh in place of the four k-points changed the cross-section by 1% on average, and moved the edge and peaks by at most 0.1 eV, though a faint peak can come or go. No larger cell was tried, and no second code has repeated a spectrum.", "lab_check": "Six measured peaks of crystalline β-Ga₂O₃, In₂O₃ and Mg(OH)₂ were compared with our nearest ones. On the scale that we had fixed beforehand, from the highest peaks of ZnO and MgO, r²SCAN's with a whole hole were 1.0 eV off on average, or 30% of the peaks' spacing, which misses our bar of 15%. That matched different peaks of MgO, so after seeing the spectra we set the scale here on ZnO alone. On it the miss is 0.5 eV (15%) with a whole hole in either functional, which is no fresh test. Half a hole does as well on the oxides, but gives no separate first peak in the hydroxide. The heights weren't checked, and we found no measured spectrum of a film like these or of a defect.", "series": "O K edges: added H atoms in amorphous In–Ga oxide (In:Ga = 3:1)", "cell": {"name": "cell 2, site 76", "atoms_with_no_defect": "In54 Ga18 O108", "side_Å": 13.36, "film's_density_g/cm³": 6.51}, "charge": "+1", "hydrogen_is": "a hydroxyl", "atoms_within_4_Å_of_the_defect_or_described_below,_by_their_numbers_in_this_cell,_xyz_in_Å": "H 180: 0.00 0.00 0.00; O 106: 0.29 -0.91 -0.36; O 171: -0.48 1.24 0.70; Ga 64: -0.30 -2.25 0.87; In 26: -1.24 -1.14 -1.83; Ga 55: -1.94 0.44 1.50; O 76: 0.32 -1.00 2.27; In 5: 1.47 0.73 1.91; O 172: 0.25 0.43 -2.53; O 163: -2.02 -1.35 0.97; In 35: 2.13 -0.29 -1.51; O 118: 2.81 -0.17 0.46; O 79: -0.91 -3.15 -0.85; In 24: -0.66 3.36 0.53; O 161: -2.85 0.08 -1.99; O 137: 1.40 2.85 1.44; O 108: 2.52 1.81 -1.73; O 120: -3.33 1.42 0.70; In 31: 0.72 2.44 -2.80; O 105: 2.21 -2.32 -2.02", "about_this_form": ["This form is a minimum in r²SCAN, but not in HSE06. Relaxing it in HSE06 in our DFT code led to another structure, with a move of 0.6 Å. All values here, HSE06's included, are at r²SCAN's structure."], "O": "atom 106", "is": "a hydroxyl's O", "neighbours_(and_how_many_O_each_metal_has)": "Ga at 1.92 Å (5 O), In at 2.14 Å (6 O), In at 2.25 Å (6 O); H at 1.021 Å", "from_the_defect_Å": 1.02, "in_the_perfect_film": "Ga at 1.82 Å (5 O), In at 2.06 Å (7 O), In at 2.10 Å (6 O)", "moved_from_there_Å": 0.23, "initial-state_shift_in_r²SCAN_eV": 0.67, "of_which_the_change_from_the_perfect_film_eV": 1.66, "absorption_in_the_perfect_film": {"cross-section_in_Mb_at_every_0.5_eV_from_528_eV": {"r²SCAN, whole hole": "0.00 0.00 0.00 0.00 0.01 0.04 0.09 0.22 0.46 0.68 0.70 0.52 0.37 0.38 0.52 0.64 0.69 0.67 0.70 0.75 0.76 0.81 0.87 0.80 0.71 0.67 0.61 0.53 0.51 0.52 0.54 0.50 0.44 0.45 0.46 0.45 0.42 0.43 0.44 0.43 0.42", "r²SCAN, half a hole": "0.00 0.00 0.01 0.02 0.03 0.07 0.14 0.27 0.47 0.67 0.72 0.55 0.37 0.38 0.50 0.61 0.66 0.70 0.77 0.81 0.78 0.82 0.93 0.94 0.90 0.84 0.76 0.72 0.69 0.65 0.63 0.58 0.56 0.55 0.54 0.52 0.51 0.52 0.52 0.53 0.52", "LAK, whole hole": "0.00 0.00 0.00 0.00 0.02 0.04 0.10 0.23 0.45 0.64 0.64 0.49 0.38 0.43 0.54 0.61 0.65 0.63 0.67 0.71 0.72 0.77 0.83 0.75 0.67 0.64 0.60 0.54 0.53 0.53 0.53 0.49 0.44 0.44 0.44 0.43 0.42 0.42 0.42 0.42 0.41"}, "peaks_in_eV_(and_Mb)": {"r²SCAN, whole hole": "532.8 (0.72), 539.0 (0.87), 543.0 (0.54)", "r²SCAN, half a hole": "532.8 (0.73), 537.4 (0.81), 539.3 (0.95)", "LAK, whole hole": "532.7 (0.67), 538.9 (0.83)"}, "edge_eV": {"r²SCAN, whole hole": 531.58, "r²SCAN, half a hole": 531.43, "LAK, whole hole": 531.55}, "mean_energy_eV": {"r²SCAN, whole hole": 539.28, "r²SCAN, half a hole": 539.56, "LAK, whole hole": 539.3}}, "absorption_with_the_defect": {"cross-section_in_Mb_at_every_0.5_eV_from_528_eV": {"r²SCAN, whole hole": "0.00 0.00 0.00 0.00 0.00 0.00 0.00 0.00 0.01 0.04 0.09 0.23 0.47 0.69 0.69 0.55 0.47 0.52 0.65 0.75 0.82 0.95 1.12 1.21 1.26 1.23 1.18 1.02 0.75 0.58 0.53 0.48 0.41 0.42 0.47 0.46 0.43 0.47 0.51 0.48 0.44", "r²SCAN, half a hole": "0.00 0.00 0.00 0.00 0.00 0.00 0.00 0.01 0.03 0.06 0.12 0.26 0.46 0.63 0.64 0.51 0.40 0.46 0.59 0.67 0.69 0.74 0.79 0.85 0.94 1.10 1.33 1.51 1.39 1.12 0.95 0.75 0.60 0.61 0.62 0.57 0.56 0.58 0.59 0.58 0.54", "LAK, whole hole": "0.00 0.00 0.00 0.00 0.00 0.00 0.00 0.00 0.01 0.03 0.08 0.20 0.42 0.63 0.67 0.57 0.50 0.55 0.64 0.71 0.78 0.91 1.10 1.21 1.23 1.16 1.12 0.98 0.75 0.58 0.54 0.50 0.44 0.42 0.46 0.47 0.43 0.46 0.49 0.47 0.43"}, "peaks_in_eV_(and_Mb)": {"r²SCAN, whole hole": "534.7 (0.72), 540.0 (1.26), 545.1 (0.47), 546.9 (0.51)", "r²SCAN, half a hole": "534.8 (0.66), 541.6 (1.52)", "LAK, whole hole": "534.8 (0.68), 539.8 (1.24), 545.3 (0.47), 547.0 (0.49)"}, "edge_eV": {"r²SCAN, whole hole": 533.56, "r²SCAN, half a hole": 533.48, "LAK, whole hole": 533.63}, "mean_energy_eV": {"r²SCAN, whole hole": 540.26, "r²SCAN, half a hole": 540.87, "LAK, whole hole": 540.31}}, "change_from_the_perfect_film_eV": {"edge": {"r²SCAN, whole hole": 1.98, "r²SCAN, half a hole": 2.05, "LAK, whole hole": 2.08}, "mean energy": {"r²SCAN, whole hole": 0.98, "r²SCAN, half a hole": 1.31, "LAK, whole hole": 1.01}}, "run_times": ["r²SCAN ground state, with core levels and field gradients, in VASP, 2 runs (180 to 181 atoms): 739 to 802 s each on 16 vCPUs (AMD EPYC).", "r²SCAN single point with a core hole, and its absorption at that density, in VASP, 2 runs (180 to 181 atoms): 2,078 to 2,368 s each on 16 vCPUs (Intel Xeon).", "r²SCAN single point with half a core hole, and its absorption at that density, in VASP, 2 runs (180 to 181 atoms): 2,481 to 3,508 s each on 16 vCPUs (AMD EPYC).", "LAK single point with a core hole, and its absorption at that density, in VASP, 2 runs (180 to 181 atoms): 2,605 to 2,779 s each on 16 vCPUs (Intel Xeon).", "LAK ground state, with core levels and field gradients, in VASP, 2 runs (180 to 181 atoms): 1,111 to 1,140 s each on 16 vCPUs (AMD EPYC)."]}